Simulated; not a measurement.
{"formula": "Ca3(BH4)3(BO3)", "space_group": "Cmc2_1", "property": "barrier to an ion's migration", "of": {"ion": "Ca", "charge": 2, "mechanism": "vacancy", "path": "the easiest"}, "method": {"name": "r²SCAN in a supercell, on paths from nudged elastic bands in the learned potential PET-MAD", "program": "The DFT code, with UPET 0.3.1 and ASE 3.30 for the paths", "known_error": "For doubly charged ions in crystals without moments we have compared only four barriers with measurements, which plain r²SCAN missed by 0.1 to 0.3 eV, three of them too low."}, "notes": ["The barrier is the least energy, above the lowest form of one isolated vacancy, at which the hops that were found join into an endless path. The energy to make the vacancy, its binding to other defects, and zero-point motion are left out.", "The supercell has 88 atoms and repeats every 8.0 Å, with the crystal's lattice held. The vacancy is made by removing Ca²⁺, against a uniform background charge, so no polaron goes with it.", "The potential's own figures come from structures that the learned potential PET-MAD relaxed and DFT didn't. The potential was trained on r²SCAN, and has no notion of charge.", "An element's sites are numbered in the order in which the structure lists them.", "The search follows a limited number of forms and hops, and can miss a lower path.", "Fixed settings of the search for hops, unless a run says otherwise: BFGS relaxes the defect's forms to 0.015 eV/Å or for 150 steps, whichever comes first. Each hop is first relaxed halfway along, in up to 5 of the roomiest ways past the atoms in between. Only hops that may bear on a barrier, and a few more, get a band, by one of those ways. Another way gets one only if its middle lies below that band's top, so a lower way can be missed. A band starts with 5 to 9 images between its ends, and has springs of 1 eV/Å² and the improved tangent. FIRE moves it to 0.3 eV/Å or for 25 steps, and then, with its top image climbing and looser limits for the others, to 0.04 eV/Å or for 80 steps. A band that passes a resting place is split there. A top image that hasn't settled is then moved on its own, by BFGS. A hop is given up if its ends relax to other places, if over 0.12 eV/Å is left on its top image, or if an atom jumps over 2.2 Å between images. In a larger cell BFGS relaxes each form and saddle to 0.01 eV/Å or for 110 steps, with a saddle kept from moving along its unstable mode, or along its band if none is found. It counts as lost there if its fastest atom's distance to one of its 4 nearest neighbours changes by over 0.3 Å. Any band still running 120 minutes into the search is stopped, and so is any relaxation at 180 minutes.", "Fixed settings of the denser bands in PET-MAD: up to 12 hops that still have no saddle, and may decide the easiest path or the barrier that was asked for, get such bands from two starts, and keep the lower. Those have 7 to 35 images between their ends, whatever number the run has set, and springs of 5 eV/Å². FIRE moves them whole for up to 250 steps, and only then do their top images climb, by BFGS. They are given up 220 minutes into the search, and in this potential the search's other two limits on time are 180 minutes longer than usual.", "Fixed settings of DFT's correction of a hop: it takes up to 10 quasi-Newton steps, which start from the potential's force constants and move no atom over 0.2 Å. They end once the next is predicted to change the energy by under 0.02 eV, or 0.06 after the last that is allowed, and that change is added. A saddle whose first forces reach 0.15 eV/Å (rms) is also tested by a step off it, if any step is left.", "The remaining notes are on the crystal's structure and ground state.", "The gap in r²SCAN is typically 20 to 30% too narrow, by our tests."], "caution": "Some of these results are doubtful; see the notes after them.", "structure": {"cell": {"a": 8.937, "b": 7.999, "c": 11.748}, "sites": [["Ca", "4a", 0, 0.0793, 0], ["Ca", "8b", 0.2318, 0.2217, 0.2684], ["H", "4a", 0, 0.3508, 0.7928], ["H", "4a", 0, 0.4105, 0.3339], ["H", "8b", 0.1088, 0.4879, 0.1932], ["H", "8b", 0.1245, 0.2405, 0.4523], ["H", "8b", 0.1623, 0.3356, 0.979], ["H", "8b", 0.1799, 0.1238, 0.5945], ["H", "8b", 0.2442, 0.3575, 0.5643], ["B", "4a", 0, -0.001, 0.7758], ["B", "4a", 0, 0.4931, 0.754], ["B", "8b", 0.2235, 0.2213, 0.5216], ["O", "4a", 0, 0.1233, 0.1932], ["O", "8b", 0.1329, 0.0485, 0.8241]], "relaxed_in": "r²SCAN", "starting_structure": "a calculated one from the Materials Project"}, "values": {"barrier_eV": 1.43, "path_crosses_the_crystal": "in the ac plane", "hops_calculated_in_DFT": [{"between": "Ca1 and Ca2", "length_Å": 3.96, "saddle_above_the_lowest_form_eV": 1.13}, {"between": "Ca1 and Ca2", "length_Å": 3.94, "saddle_above_the_lowest_form_eV": 1.43}, {"between": "Ca1 and Ca2", "length_Å": 4.18, "saddle_above_the_lowest_form_eV": 1.8}, {"between": "Ca2 and Ca2", "length_Å": 4.01, "direction": "in the ab plane", "saddle_above_the_lowest_form_eV": 2.09}], "energy_above_the_lowest_form_eV": {"Ca1": 0.0, "Ca2": 0.21}, "neighbours_of_the_moving_ion": {"at_the_limiting_saddle": "1 O at 2.08 Å and 6 H at 2.28 to 2.48 Å", "nearest_other_atom_there": "B at 2.52 Å", "nearest_O_there_had_they_not_moved": "1.87 Å", "nearest_O_when_it_is_on_its_lattice_site": "3 at 2.30 to 2.43 Å"}, "by_the_learned_potential_alone": {"barrier_without_size_correction_eV": 1.67, "energies_along_the_limiting_hop_without_size_correction_eV": [0.0, 0.12, 0.5, 1.22, 1.67, 1.54, 0.98, 0.35, 0.23], "limiting_hop_bows_by_Å": 1.1}}, "ground_state": {"method": "r²SCAN", "program": "dft", "energy_above_hull_meV_per_atom": 0, "magnetic_order": "none"}, "notes_on_the_results": {"notes": ["As the potential relaxes it in this supercell, without DFT, the vacancy is lowest at Ca1. It is 0.23 eV higher at Ca2.", "The barrier isn't corrected for the strain between the defect and its periodic copies, which is often worth 0.1 eV. The potential's correction, from a cell of 176 atoms (12.0 Å), wasn't applied, since not every form and saddle could be followed into that cell. With the larger cell's energies, the potential's own barrier would go from 1.67 to 1.51 eV. No elastic band was run there, and its forms and saddles were only relaxed again, so one of them may have turned into another.", "On the potential's vacancy and saddle, r²SCAN found forces of 0.09 eV/Å (rms). Relaxing them in r²SCAN moved atoms by up to 0.26 Å. That took 1 step for the vacancy and 3 steps for the saddle.", "Of 7 candidate hops, the potential has a finished band for 6. With no correction for the cell's size, it has the limiting hop's top at 1.67 eV. The lowest hops that this calculation left to the potential are one from Ca1 to Ca2, of 4.89 Å, with its top at 2.17 eV; one from Ca2 to Ca2, of 4.14 Å along a, at 2.18 eV. Those with no finished band include one from Ca2 to Ca2, of 4.79 Å along a, whose roughly relaxed middle lies at 2.70 eV.", "Joining hops into one network in all three directions takes 1.80 eV, by a calculation that rests partly on structures which only the potential relaxed.", "In the supercell the potential has 2.05 eV for the saddle that limits its own easiest path, and on the same structures, with no atom moved, a second potential, PET-OMat, has 1.99 eV."]}, "run_times": {"this_property": ["The learned potential PET-MAD, relaxations and nudged elastic bands for a vacancy's hops, then single points of the smaller cell in PET-OMat (87 atoms, at least 6 paths, minima and saddles relaxed again with 175 atoms): 20 min on 16 vCPUs (AMD EPYC).", "The learned potential PET-MAD, finite-difference Hessian to precondition DFT's steps, 6 runs (87 atoms): 76 s to 1.9 min each on 4 vCPUs, summing to 9.2 min.", "r²SCAN single point, 14 runs (87 atoms, 1 k-point, charged cell): 9 to 14 s each on 4 vCPUs, summing to 2.8 min.", "Together these used 6.0 vCPU-hours."]}}